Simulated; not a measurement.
{"formula": "CsSrSmCl6", "space_group": "P-31c", "property": "refractive index and optical absorption", "method": {"name": "r²SCAN+rVV10 by independent particles, moved to HSE06's gap, without excitons, local fields, phonons or spin–orbit coupling", "program": "our DFT code", "known_error": "We have no test with 4f electrons held in the core, and in our tests on 54 other crystals with direct gaps over 1.2 eV, it missed the refractive index measured below the gap by 3% on average."}, "notes": ["The 4f electrons of Sm are held in the core, so every transition from or to them is missing, and the real crystal can absorb light below these onsets.", "The onsets rest on HSE06's gap, which is too narrow in such halides, and leave out excitons, which lower a real edge and so take back part of that error. In our tests on five, that gap lay from 1.5 eV under the measured edge of absorption to 0.3 above it.", "Coordinates of k are in the reciprocal axes of the conventional cell.", "The remaining notes are on the crystal's structure and ground state.", "Sm is calculated as trivalent, with its 4f electrons held in the core, so their moment and levels are left out. Its PAW file is pslibrary's, regenerated with an added f projector that was set by agreement with VASP.", "Sm's empty 4f level may really lie below the conduction band, and narrow the gap.", "The gap in r²SCAN+rVV10 is usually too narrow, unless a real 4f level lies inside it."], "structure": {"cell": {"a": 7.432, "c": 13.896}, "sites": [["Cs", "2b", 0, 0, 0], ["Sr", "2c", "1/3", "2/3", 0.25], ["Sm", "2d", "2/3", "1/3", 0.25], ["Cl", "12i", 0.0178, 0.393, 0.6373]], "relaxed_in": "r²SCAN+rVV10", "starting_structure": "a calculated one from the Alexandria database"}, "values": {"refractive_index_at_long_wavelengths": 1.6, "electronic_permittivity": 2.57, "refractive_index_at_589_nm": 1.62, "refractive_index_at_589_nm_by_polarisation": {"across c": 1.63, "along c": 1.62}, "birefringence_at_long_wavelengths": 0.01, "birefringence_at_589_nm": 0.01, "abbe_number": 43, "onset_of_direct_absorption_at_1_per_μm_eV": 6.82, "onset_above_band_gap_eV": 0.02, "onset_of_direct_absorption_at_10_per_μm_eV": 6.9, "direct_absorption_at_589_nm_per_μm": 0, "efficiency_of_an_ideal_solar_cell_0.5_μm_thick_by_direct_absorption_percent": 0.0}, "ground_state": {"method": "r²SCAN+rVV10", "program": "our DFT code", "energy_above_hull_meV_per_atom": 73, "magnetic_order_without_4f_moments": "none"}, "notes_on_the_results": {"notes": ["Every transition is moved up by 0.90 eV, which makes the least direct gap 6.82 eV, as in HSE06. That is also its band gap, to within 0.02 eV.", "The transition across r²SCAN+rVV10's least direct gap, at a point near k = (0.67, −0.33, 0.22), is weak: its Kane energy 2|p|²/m is 0.04 eV, as a mean over polarisations (0.00 across c and 0.11 along c). Several states lie at each end, and the Kane energy is summed over those at one end. The first transition at that point whose mean Kane energy is 1 eV or more lies 0.25 eV higher. But absorption is strong just above that gap, so the transition across the least direct gap doesn't describe the edge.", "The polarisations' onsets lie close together: their spread, from where one reaches 1 per μm to where all do, is 0.03 eV.", "Up to 14 eV, the mean ε₂, smoothed by 0.1 eV, has peaks of 4.4 at 7.2 eV, 3.8 at 9.2 eV and 2.2 at 12.8 eV."]}, "run_times": {"this_property": ["Our DFT code, HSE06 single point with band energies (18 atoms, 12 k-points, bands at 4 k-points): 2.8 min on 16 vCPUs (Intel Xeon).", "Our DFT code, r²SCAN+rVV10 single point with independent-particle optics (18 atoms, 32 k-points, 214 bands, k·p interpolation between the k-points): 2.9 min on 4 vCPUs (Intel Xeon).", "Our DFT code, r²SCAN+rVV10 single point with independent-particle optics (18 atoms, 32 k-points, 1 k-point for the optics, 88 empty bands): 75 s on 4 vCPUs (Intel Xeon).", "Together these used 62 vCPU-minutes."]}}